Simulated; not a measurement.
{"step": "Al(N(CH3)2)3Br* → Al(N(CH3)2)2Br* + N(CH3)2*", "face": "Al₃Ta(110)", "about": "Part of a network of reactions for the thermal atomic layer deposition of Al3Ta on itself. The slab was cut from the crystal at rev-vdW-DF2's lattice (a = 3.846, c = 8.550 Å), and is 8.1 Å thick, with its lowest 57% of atoms held and Al outermost. In rev-vdW-DF2 it had the lowest surface energy of 23 endings of 9 low-index faces that aren't polar, each in its smallest cell, at chemical potentials midway between those of the film's equilibria with its two neighbouring solids. In rev-vdW-DF2's tests of this slab with Cl, CO and an adatom, a finer k-mesh than the energies' moved an energy of adsorption by up to 0.01 eV (0.7%), a wider cell (where the site was the same) by 0.01 eV (0.6%), and more held layers by 0.04 eV (2.3%), where the percentages are of those energies' mean size.", "method": "Plane-wave PAW DFT in our DFT code. rev-vdW-DF2 made the structures and vibrations, from starts that learned potentials proposed, and r²SCAN+rVV10, optB88-vdW and RPBE are single points on those structures. optB88-vdW is close kin to rev-vdW-DF2, so their agreement shows little, and RPBE has no dispersion, so it binds large fragments too weakly. A star marks what is adsorbed. Each fragment is alone in its cell on a clean face, where a film that grows is crowded and rough. Energies are electronic, with no zero-point energy unless they say so. The slab is Al88Ta24, with its lowest 64 atoms held, in a cell of 1.86 nm² by 27.5 Å, with a dipole correction. Its k-mesh is 2×2 shifted for structures and 3×3 shifted for energies, which are extrapolated from a Gaussian smearing of 0.2 eV. Each energy had a search for lower electronic states. rev-vdW-DF2's also tested for a magnet, and the other methods have spin only where it found one. Wavenumbers are with the slab held still, so by the reduced mass the stretch of a bond to one of its atoms is too low, by up to about half where that atom is much the lighter. Reactants and products are each at their lowest found, and apart, from runs that aren't among those timed here. Atoms count as bonded within 1.22 times the sum of their covalent radii plus 0.1 Å, and hollows of different stacking aren't told apart.", "search": "The learned potential PET-MAD began 18 scans and 40 guesses with the bonds half made, and refined the lowest, which it also tried at 24 other places. Another learned potential climbed from 32 copies of the lowest tops. DFT tried 2 of the lowest paths, and a lower one may exist. Moves between sites and conformers are taken to be faster than the step. One calculator jumped between all these structures, which is the likely cause of any warning on its trajectory's energy.", "known_errors": ["Against 15 barriers of small molecules on Ru, Rh, Ir and NiAl, derived from measurements (three are those of functionals that match molecular beams, one of them RPBE), the mean absolute error was 0.41 eV (46% of the mean size) in rev-vdW-DF2, 0.50 (55%) in r²SCAN+rVV10, 0.35 (39%) in optB88-vdW and 0.16 (18%) in RPBE. On average rev-vdW-DF2 put the 7 from the gas 0.56 eV (77%) too low, the 5 splittings on the surface 0.29 eV (31%) too low and the 3 recombinations 0.28 eV (22%) too high. In rev-vdW-DF2, 29 differences between them of over 0.2 eV (0.87 on average) were 58% off, and 86% had the right sign. So rev-vdW-DF2 missed our pass mark (0.2 eV and 25%, with differences under 50% off and 85% right in sign). RPBE met it. Trends between faces are barely tested. No measured case had a halogen, a precursor or a large ligand, or was on Mo or a silicide.", "In all 26 whole reactions that were checked against tabulated enthalpies (of metal halides, carbonyls and RuO₄), all four methods put the way from the gaseous precursor to the film too far uphill, by a mean 1.6 to 1.9 eV a molecule (47% to 57% of the mean size). Their spread doesn't show this error, and how it's shared among the steps is unknown.", "A random 162 steps were searched again on PET-MAD alone, about three times as hard and from another seed. In rev-vdW-DF2 its top was over 0.1 eV lower (about 14% of a typical barrier) in 24, and that much higher in 11. Only 10 of the lower ones were converged saddles that lead to the products, and those were at most 0.5 eV lower.", "As a test of the program alone, VASP made r²SCAN+rVV10 single points on the same structures for 1099 steps of smaller fragments without spin. Its barriers differed from our DFT code's by a mean 0.004 eV (0.6% of their mean size), and by at most 0.03."], "outcome": "The top is a saddle that was converged on DFT's forces, with a negative curvature along its mode. DFT relaxations from its two sides gave the structures before and after it. Those could stop at 0.05 eV/Å, so either may be a shelf and no true minimum.", "top_above_the_reactants_eV": {"rev-vdW-DF2": 0.28, "r²SCAN+rVV10": 0.3, "optB88-vdW": 0.32, "RPBE": 0.28, "range": "0.04 eV, 14% of their mean size (0.04 eV without RPBE)"}, "reaction_energy_eV": {"rev-vdW-DF2": -1.05, "r²SCAN+rVV10": -1.11, "optB88-vdW": -0.97, "RPBE": -1.26, "range": "0.29 eV, 26% of their mean size (0.14 eV without RPBE)", "signs": "agree"}, "rates": {"about": "By transition-state theory, at kT/h over the highest in free energy of the top and the two sides, with no tunnelling, diffusion or count of equivalent paths. Where two fragments meet, a constant is per site, and is to be multiplied by both coverages. The adsorbate's atoms vibrate harmonically on a rigid slab, with imaginary modes and those under 50 cm⁻¹ raised to that, which understates the entropy of what is loosely bound.", "°C": [200, 300, 400], "forward": {"rev-vdW-DF2_zero_point_change_to_the_top_eV": -0.06, "rev-vdW-DF2_prefactor_over_the_top_at_300_°C_per_s": "4.6e+12", "log10_rate_constant_per_s": {"rev-vdW-DF2": [10.3, 10.7, 11.0], "r²SCAN+rVV10": [10.1, 10.5, 10.9], "optB88-vdW": [9.8, 10.4, 10.7], "RPBE": [10.2, 10.7, 11.0], "range": [0.5, 0.3, 0.3], "range_without_RPBE": [0.5, 0.3, 0.3]}}, "backward": {"rev-vdW-DF2_zero_point_change_to_the_top_eV": -0.03, "rev-vdW-DF2_prefactor_over_the_top_at_300_°C_per_s": "1.5e+12", "log10_rate_constant_per_s": {"rev-vdW-DF2": [-1.7, 0.7, 2.4], "r²SCAN+rVV10": [-2.5, 0.0, 1.8], "optB88-vdW": [-1.3, 1.0, 2.7], "RPBE": [-3.9, -1.1, 0.8], "range": [2.6, 2.1, 1.9], "range_without_RPBE": [1.2, 1.0, 0.9]}}}, "in_rev-vdW-DF2": {"apart": {"Al(N(CH3)2)3Br*": "Al to 1 Al; N to 1 Al (×3)", "Al(N(CH3)2)2Br*": "Al to 4 Al and 1 Ta; N to 1 Al (×2)", "N(CH3)2*": "N to 2 Al"}, "along_the_path": {"before": {"eV_against_the_top_on_the_structures_mesh": -0.29, "parting_Al1–N25_Å": 2.06, "bonded": "Al to 1 Al; N to 1 Al (×3)"}, "top": {"eV_against_the_top_on_the_structures_mesh": 0.0, "parting_Al1–N25_Å": 2.96, "bonded": "Al to 2 Al and 1 Ta; N to 1 Al (×3)"}, "after": {"eV_against_the_top_on_the_structures_mesh": -0.04, "parting_Al1–N25_Å": 3.58, "bonded": "Al to 2 Al and 1 Ta; N to 1 Al (×3)"}}, "at_the_top": {"bonds_to_the_slab_Å": {"Al1–Al(s)": [2.85, 2.88], "Al1–Ta(s)": [3.2], "N7–Al(s)": [2.0], "N16–Al(s)": [1.99], "N25–Al(s)": [1.89]}, "own_bonds_Å": {"Al1–Br2": 2.4, "Al1–N7": 1.98, "C3–N7": 1.48, "N7–C8": 1.48, "Al1–N16": 2.01, "C12–N16": 1.48, "N16–C17": 1.48, "C21–N25": 1.46, "N25–C26": 1.46}, "bader_charge_e": -1.66, "bader_charges_e": {"Al1": 1.74, "Br2": -0.76, "C3": 0.3, "N7": -1.51, "C8": 0.28, "C12": 0.29, "N16": -1.5, "C17": 0.27, "C21": 0.33, "N25": -1.35, "C26": 0.33}, "work_function_eV": {"clean": 4.01, "with_it": 4.09}, "d_band_centre_of_the_bonded_atoms_when_clean_eV": 0.47, "largest_move_of_a_slab_atom_Å": 0.24, "wavenumbers_cm-1": "26i 54 69 72 85 107 113 141 160 167 171 194 200 211 214 231 240 244 251 266 295 302 309 321 327 348 361 383 468 490 504 515 524 882 892 908 1010 1017 1027 1059 1063 1069 1083 1094 1098 1118 1127 1133 1196 1197 1202 1370 1375 1379 1381 1396 1399 1403 1405 1409 1420 1423 1426 1430 1438 1443 1448 1456 1462 2798 2830 2833 2839 2844 2906 2907 2911 2937 2940 2946 2951 2966 2970 2981 3009 3029 3050", "structure_Å": "Al1 0.00 0.00 2.01; Br2 -0.46 -0.39 4.32; C3 2.72 1.01 2.91; H4 2.36 1.00 3.96; H5 2.62 2.02 2.50; H6 3.79 0.76 2.90; N7 1.98 0.03 2.09; C8 2.42 -1.31 2.52; H9 1.94 -2.09 1.91; H10 3.52 -1.41 2.39; H11 2.18 -1.48 3.58; C12 0.13 2.94 2.92; H13 -0.45 3.88 2.91; H14 0.20 2.59 3.96; H15 1.13 3.18 2.54; N16 -0.55 1.94 2.07; C17 -1.98 1.95 2.46; H18 -2.55 1.21 1.89; H19 -2.42 2.95 2.26; H20 -2.08 1.74 3.53; C21 -2.11 -2.79 2.64; H22 -2.67 -1.92 2.23; H23 -2.11 -2.65 3.74; H24 -2.71 -3.70 2.40; N25 -0.76 -2.85 2.12; C26 0.01 -3.79 2.93; H27 1.03 -3.92 2.54; H28 -0.46 -4.80 2.96; H29 0.09 -3.42 3.97; Ta(s) -0.36 -0.36 -1.15; Al(s) -0.19 2.18 0.13; Al(s) 2.11 0.40 0.13; Al(s) -0.58 -2.89 0.23"}}, "notes": ["Whatever has over nine atoms other than H is in a wider cell than the rest. Each energy is taken against its own cell's clean slab."], "run_times": ["a search for a fragment's poses with the learned potential PET-MAD (141 atoms): 1,395 s on 16 vCPUs (Intel Xeon).", "a search for a step's saddles with the learned potential PET-MAD (141 atoms): 715 s on 16 vCPUs (Intel Xeon).", "rev-vdW-DF2 search for a saddle and its ends in our DFT code, with the learned potential PET-MAD choosing the steps (141 atoms): 858 s on 16 vCPUs (AMD EPYC).", "rev-vdW-DF2 relaxation of a slab in our DFT code (112 atoms): 74 s on 16 vCPUs (AMD EPYC).", "rev-vdW-DF2 single point on a slab in our DFT code, with a search for lower electronic states, 2 runs (112 atoms): 42 to 577 s each on 16 vCPUs (AMD EPYC).", "r²SCAN+rVV10 single point on a slab in our DFT code, with a search for lower electronic states, 2 runs (112 to 141 atoms): 257 to 410 s each on 16 vCPUs (AMD EPYC, Intel Xeon).", "optB88-vdW single point on a slab in our DFT code, with a search for lower electronic states, 2 runs (112 to 141 atoms): 103 to 111 s each on 16 vCPUs (AMD EPYC).", "RPBE single point on a slab in our DFT code, with a search for lower electronic states, 2 runs (112 to 141 atoms): 89 to 150 s each on 16 vCPUs (Intel Xeon).", "searches for saddles and their ends with a learned potential, and not DFT (141 atoms): 34 s on one shared H100.", "a run of our DFT code that needed more memory (141 atoms): 310 s on 16 vCPUs (Intel Xeon).", "rev-vdW-DF2 single point on a slab in our DFT code, with a search for lower electronic states (141 atoms): 222 s on 32 vCPUs (Intel Xeon).", "rev-vdW-DF2 force constants of an adsorbate by finite differences in our DFT code, 5 runs (141 atoms): 1,160 to 5,032 s each on 16 vCPUs (AMD EPYC, Intel Xeon)."]}